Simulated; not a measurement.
{"material": "amorphous SiO₂/largely crystalline HfO₂ with an oxide layer of 50% Ce and 50% Zr", "family": "dipole layers between amorphous silica and largely crystalline hafnia", "design": {"dopant": "Ce", "codopant": "Zr", "share": 50}, "added_cations_1e14_per_cm2": {"Ce": 3.63, "Zr": 3.63}, "method": "Learned potentials made this structure. NEP89 quenched the two films, and PET-MAD relaxed them, and then, with every mass set to 25 u, melted the middle of the stack at 5000 K, held it at 3200 K for 4.5 ps, cooled it to 1400 K in 9 ps and then to 100 K, and relaxed it. r²SCAN at 500 eV (PAW, Γ point, dipole correction) then relaxed it for up to 12 steps, towards 0.12 eV/Å. Atoms tagged 0 stayed where the potentials put them, and those tagged 2 moved as one body. The undoped stacks' and crystalline oxides' values were calculated beforehand in the DFT code, with the same PAW files. A threshold shift is the vacuum step of a blank, which is the same stack with a layer of HfO₂, less this stack's.", "check_against_measurements": "This method missed its check: for six elements, differences between mean shifts were 0.32 V off, where 0.25 was allowed and predicting no change gives 0.44. That supports a large change's direction, and not its size. The other quantities are unchecked. No measured shift was compared for Ce. No measured shift was compared for Zr.", "limits": "There is no silicon channel, gate metal or fixed charge, and the layer was put at the interface by hand. The potentials have no explicit long-range electrostatics. PET-MAD's energies favour large dipoles more than r²SCAN's do, so it probably exaggerates differences between layers. The slab's free faces can set its gap. The melt's height is fixed by an assumed volume for each oxide, which the added thickness mostly repeats.", "note": "This is one small glass. Its step scatters from glass to glass by 0.6 to 1.2 V, depending on the layer, so only the mean of many is a prediction. A state's shares are as the DFT code divides it among the atoms, and another division would give other shares.", "zero_of_the_shifts": "The blank only adds HfO₂ to HfO₂, which should shift nothing, yet its vacuum step lies 0.26 ± 0.05 V from that of the stack with no layer, for an unknown cause. So the zero of these shifts is unsure by about that much, and those from the blank were mostly more negative than the measured ones.", "threshold_shift_of_all_cells_V": {"mean": -0.404, "standard_error": 0.06, "cells": 124, "mean_from_the_stack_with_no_layer": -0.144}, "r2SCAN": {"vacuum_step_hafnia_less_silica_eV": -0.703, "slab_gap_eV": 1.172, "highest_filled_state_shares": {"O": 0.95, "Si": 0.0, "Hf": 0.05, "Zr": 0.0, "Ce": 0.0}, "lowest_empty_state_shares": {"O": 0.03, "Si": 0.0, "Hf": 0.0, "Zr": 0.0, "Ce": 0.97}, "threshold_shift_V": -0.847, "largest_force_left_eV_per_angstrom": 0.096, "dopants": {"Ce": {"effective_coordination_number": 4.52, "oxygen_bond_angstrom": 2.206, "share_of_its_oxygens_on_Si": 0.44, "share_of_its_oxygens_on_Hf": 0.33}, "Zr": {"effective_coordination_number": 5.66, "oxygen_bond_angstrom": 2.11, "share_of_its_oxygens_on_Si": 0.43, "share_of_its_oxygens_on_Hf": 0.43}}, "Si_O_Si_bridges": 41, "oxygens_on_one_Si": 14, "O_O_bonds": 0}, "structure_from_the_learned_potentials": {"cell_angstrom": [10.5, 10.5, 30.0], "elements": "O O Si O O O O O O O Si O O O Si Si O O Si Si O O Si Si O O Si O Si Si O Si Si Si Si Si O Si Si O Si O Si O O O O O Si O O O O O O Si O O O O O O O Si O O Si O O O O O Hf O O Hf O O O O O Hf Hf Hf O Hf O O O O Hf O O O Hf O O Hf Hf O O O O O O O Hf O O O Hf Hf Hf O O O O O O O O Hf O O O Hf Hf Hf O Hf O Hf O O Hf O O O O Hf Hf Hf O O O Zr O O Ce O O O O O O Zr O O O O Ce Zr Ce O O Ce Zr O", "tags": "010111010010110100001001011111000111000000000101000011110111110111111000211212212211112222212211112211211212211121122121221121121222211211221221111111111111111111111111", "positions_angstrom": [[8.918, 8.432, 8.653], [5.386, 10.321, 17.588], [9.775, 1.052, 7.419], [7.946, 10.085, 10.395], [8.898, 7.898, 11.316], [5.576, 0.396, 11.296], [4.837, 8.443, 8.251], [9.174, 3.992, 11.811], [6.283, 1.078, 8.867], [0.777, 1.049, 6.832], [1.559, 0.25, 12.866], [5.702, 6.305, 5.822], [0.218, 9.605, 10.271], [5.029, 6.619, 10.241], [7.134, 6.383, 6.695], [8.182, 6.652, 15.258], [3.78, 4.45, 5.567], [2.109, 9.531, 5.707], [1.842, 8.138, 6.548], [5.511, 2.351, 8.221], [5.19, 2.917, 17.592], [2.535, 3.349, 7.521], [4.111, 5.93, 6.218], [8.068, 3.667, 10.692], [6.579, 3.515, 7.998], [6.887, 7.549, 18.729], [0.622, 0.75, 10.126], [2.263, 3.431, 12.507], [7.996, 7.566, 12.621], [9.162, 9.033, 10.144], [4.159, 5.885, 7.842], [8.142, 3.76, 7.72], [2.794, 3.078, 9.09], [1.362, 1.27, 15.707], [2.797, 4.733, 11.708], [9.023, 1.605, 15.925], [8.94, 2.442, 7.12], [2.239, 0.499, 6.405], [9.228, 8.556, 7.062], [8.087, 7.658, 6.293], [5.133, 6.892, 8.685], [8.111, 5.044, 6.695], [3.501, 2.99, 6.257], [4.367, 2.756, 9.29], [4.866, 2.257, 6.747], [2.558, 0.331, 16.159], [2.849, 6.98, 5.899], [6.656, 4.474, 10.812], [3.508, 9.333, 8.58], [3.264, 0.193, 7.686], [6.653, 6.576, 8.237], [2.259, 8.384, 8.117], [4.539, 8.699, 12.394], [10.398, 0.745, 16.196], [1.85, 5.937, 12.295], [4.224, 10.028, 11.568], [0.204, 7.961, 6.605], [2.56, 4.352, 10.104], [7.63, 2.108, 10.851], [6.646, 6.572, 12.28], [3.094, 0.389, 12.358], [4.443, 3.94, 15.431], [8.663, 4.085, 9.231], [6.856, 0.773, 10.372], [3.501, 9.698, 10.131], [0.593, 1.058, 11.743], [5.699, 5.627, 11.33], [1.825, 1.775, 9.588], [1.299, 1.339, 14.073], [9.102, 10.183, 6.81], [2.8, 1.732, 5.474], [9.939, 0.973, 9.039], [10.395, 8.043, 24.099], [8.62, 10.476, 20.876], [8.716, 2.725, 20.624], [6.895, 2.796, 24.102], [1.531, 5.185, 20.8], [1.648, 4.089, 24.473], [3.395, 1.32, 22.712], [5.212, 10.447, 20.664], [10.393, 9.295, 22.516], [3.395, 2.794, 24.099], [4.914, 1.325, 18.92], [10.424, 8.946, 20.383], [1.672, 10.382, 20.963], [8.585, 6.407, 19.216], [8.645, 1.65, 24.526], [3.395, 6.571, 22.714], [6.896, 6.57, 22.713], [8.643, 9.339, 24.474], [8.645, 5.458, 23.001], [5.217, 7.906, 20.598], [10.396, 6.573, 22.71], [1.644, 1.648, 24.524], [1.585, 1.176, 19.417], [3.411, 7.41, 14.634], [1.582, 5.167, 17.18], [10.416, 3.889, 20.38], [3.395, 8.044, 24.101], [5.144, 1.648, 24.525], [3.19, 10.408, 18.897], [9.46, 2.821, 14.918], [10.394, 1.322, 22.713], [4.925, 2.683, 20.546], [6.864, 1.848, 19.278], [5.146, 6.898, 24.526], [5.227, 6.334, 19.167], [6.894, 9.294, 22.517], [10.394, 4.045, 22.519], [8.707, 5.254, 20.871], [6.965, 9.104, 20.291], [8.818, 1.263, 19.174], [6.896, 8.043, 24.1], [3.659, 7.738, 18.635], [8.602, 7.916, 20.644], [5.141, 4.089, 24.474], [8.641, 4.09, 24.476], [7.179, 8.685, 13.408], [6.895, 1.321, 22.714], [3.358, 5.181, 18.945], [8.647, 6.898, 24.526], [5.145, 0.208, 23.001], [1.757, 7.947, 20.32], [0.091, 2.45, 18.852], [3.395, 4.044, 22.516], [3.245, 3.854, 20.466], [6.806, 3.58, 20.434], [1.644, 0.209, 22.998], [6.633, 6.218, 14.926], [5.145, 5.459, 23.001], [5.144, 9.338, 24.474], [8.643, 0.209, 23.001], [6.894, 4.043, 22.518], [9.926, 4.914, 18.598], [3.503, 9.032, 20.407], [1.643, 9.339, 24.472], [8.653, 2.501, 17.239], [5.167, 5.166, 20.856], [3.395, 9.293, 22.516], [10.395, 2.794, 24.102], [1.734, 6.752, 18.536], [1.644, 5.459, 23.001], [1.644, 6.898, 24.526], [6.934, 4.926, 18.883], [10.498, 10.41, 19.014], [3.327, 3.954, 17.063], [8.947, 6.81, 13.765], [4.378, 5.064, 12.088], [6.31, 4.299, 16.388], [5.504, 8.784, 15.585], [0.522, 5.063, 14.744], [1.194, 9.246, 13.321], [1.561, 2.804, 16.242], [7.828, 0.589, 15.615], [4.989, 5.672, 17.194], [10.345, 4.193, 16.663], [3.046, 2.514, 18.701], [1.626, 2.617, 20.846], [8.292, 7.991, 16.128], [1.77, 7.867, 16.845], [3.561, 9.049, 16.764], [7.117, 9.552, 16.672], [0.28, 3.576, 13.193], [8.694, 5.399, 16.186], [7.812, 9.997, 18.525], [1.45, 7.159, 14.115], [5.378, 7.713, 13.924], [10.31, 7.465, 18.851]]}, "structure_after_r2SCAN": {"cell_angstrom": [10.5, 10.5, 30.0], "elements": "O O Si O O O O O O O Si O O O Si Si O O Si Si O O Si Si O O Si O Si Si O Si Si Si Si Si O Si Si O Si O Si O O O O O Si O O O O O O Si O O O O O O O Si O O Si O O O O O Hf O O Hf O O O O O Hf Hf Hf O Hf O O O O Hf O O O Hf O O Hf Hf O O O O O O O Hf O O O Hf Hf Hf O O O O O O O O Hf O O O Hf Hf Hf O Hf O Hf O O Hf O O O O Hf Hf Hf O O O Zr O O Ce O O O O O O Zr O O O O Ce Zr Ce O O Ce Zr O", "tags": "010111010010110100001001011111000111000000000101000011110111110111111000211212212211112222212211112211211212211121122121221121121222211211221221111111111111111111111111", "positions_angstrom": [[8.918, 8.432, 8.653], [5.329, 10.552, 17.509], [9.775, 1.052, 7.419], [7.958, 10.115, 10.386], [8.896, 7.916, 11.277], [5.574, 0.444, 11.288], [4.837, 8.443, 8.251], [9.18, 4.053, 11.801], [6.283, 1.078, 8.867], [0.777, 1.049, 6.832], [1.55, 0.381, 12.85], [5.702, 6.305, 5.822], [0.24, 9.607, 10.25], [5.029, 6.641, 10.241], [7.134, 6.383, 6.695], [8.188, 6.839, 15.226], [3.78, 4.45, 5.567], [2.109, 9.531, 5.707], [1.842, 8.138, 6.548], [5.511, 2.351, 8.221], [5.091, 3.184, 17.457], [2.535, 3.349, 7.521], [4.111, 5.93, 6.218], [8.069, 3.698, 10.698], [6.579, 3.515, 7.998], [6.82, 7.886, 18.567], [0.633, 0.753, 10.106], [2.26, 3.45, 12.482], [7.969, 7.641, 12.57], [9.173, 9.061, 10.126], [4.159, 5.885, 7.842], [8.142, 3.76, 7.72], [2.794, 3.078, 9.09], [1.283, 1.499, 15.644], [2.795, 4.753, 11.691], [8.924, 1.814, 15.797], [8.94, 2.442, 7.12], [2.239, 0.499, 6.405], [9.228, 8.556, 7.062], [8.087, 7.658, 6.293], [5.133, 6.892, 8.685], [8.111, 5.044, 6.695], [3.501, 2.99, 6.257], [4.367, 2.756, 9.29], [4.866, 2.257, 6.747], [2.462, 0.585, 16.172], [2.849, 6.98, 5.899], [6.658, 4.504, 10.83], [3.508, 9.333, 8.58], [3.264, 0.193, 7.686], [6.653, 6.576, 8.237], [2.259, 8.384, 8.117], [4.496, 8.767, 12.343], [10.309, 0.985, 16.11], [1.82, 5.926, 12.307], [4.201, 10.11, 11.54], [0.204, 7.961, 6.605], [2.559, 4.367, 10.089], [7.632, 2.14, 10.85], [6.634, 6.624, 12.274], [3.091, 0.487, 12.345], [4.33, 4.246, 15.315], [8.663, 4.085, 9.231], [6.866, 0.801, 10.372], [3.477, 9.749, 10.117], [0.574, 1.089, 11.702], [5.697, 5.659, 11.336], [1.836, 1.772, 9.57], [1.26, 1.501, 14.014], [9.102, 10.183, 6.81], [2.8, 1.732, 5.474], [9.939, 0.973, 9.039], [10.333, 8.369, 23.985], [8.553, 10.795, 20.764], [8.665, 3.026, 20.501], [6.833, 3.121, 23.987], [1.457, 5.52, 20.608], [1.586, 4.414, 24.359], [3.333, 1.646, 22.598], [5.164, 10.764, 20.556], [10.331, 9.62, 22.401], [3.333, 3.12, 23.985], [4.864, 1.618, 18.811], [10.363, 9.257, 20.284], [1.607, 10.704, 20.843], [8.508, 6.732, 19.114], [8.583, 1.975, 24.412], [3.333, 6.896, 22.6], [6.834, 6.896, 22.599], [8.581, 9.664, 24.359], [8.583, 5.783, 22.887], [5.18, 8.211, 20.492], [10.334, 6.898, 22.596], [1.582, 1.973, 24.41], [1.522, 1.478, 19.29], [3.404, 7.544, 14.579], [1.466, 5.357, 17.237], [10.34, 4.197, 20.28], [3.333, 8.37, 23.986], [5.083, 1.974, 24.411], [3.14, 10.708, 18.81], [9.364, 3.011, 14.779], [10.332, 1.647, 22.599], [4.866, 2.989, 20.424], [6.802, 2.185, 19.147], [5.084, 7.224, 24.411], [5.18, 6.634, 19.06], [6.832, 9.619, 22.403], [10.332, 4.371, 22.405], [8.61, 5.566, 20.763], [6.903, 9.427, 20.198], [8.744, 1.574, 19.059], [6.834, 8.368, 23.986], [3.596, 8.03, 18.575], [8.532, 8.234, 20.525], [5.079, 4.414, 24.36], [8.58, 4.416, 24.361], [7.162, 8.801, 13.302], [6.833, 1.646, 22.6], [3.348, 5.473, 18.852], [8.585, 7.223, 24.412], [5.083, 0.533, 22.886], [1.706, 8.267, 20.244], [0.046, 2.8, 18.659], [3.333, 4.37, 22.401], [3.184, 4.138, 20.361], [6.75, 3.902, 20.332], [1.582, 0.534, 22.884], [6.628, 6.441, 14.902], [5.083, 5.784, 22.887], [5.082, 9.664, 24.36], [8.582, 0.535, 22.886], [6.833, 4.369, 22.403], [9.758, 5.182, 18.533], [3.458, 9.344, 20.319], [1.581, 9.664, 24.357], [8.565, 2.724, 17.109], [5.122, 5.475, 20.749], [3.333, 9.618, 22.402], [10.333, 3.12, 23.987], [1.702, 6.996, 18.535], [1.582, 5.784, 22.887], [1.582, 7.223, 24.412], [6.853, 5.238, 18.762], [10.432, 10.723, 18.91], [3.264, 4.24, 16.967], [8.937, 6.941, 13.732], [4.368, 5.093, 12.073], [6.238, 4.558, 16.279], [5.462, 9.015, 15.504], [0.526, 5.311, 14.752], [1.201, 9.39, 13.363], [1.481, 3.052, 16.113], [7.744, 0.766, 15.534], [4.909, 5.97, 17.073], [10.267, 4.35, 16.731], [2.982, 2.81, 18.602], [1.537, 2.929, 20.719], [8.306, 8.192, 16.07], [1.768, 8.036, 16.744], [3.518, 9.299, 16.715], [7.075, 9.733, 16.634], [0.302, 3.801, 13.214], [8.662, 5.574, 16.133], [7.755, 10.315, 18.434], [1.447, 7.282, 14.115], [5.364, 7.879, 13.899], [10.273, 7.728, 18.785]]}, "run_times": ["melt and quench of 2 cells with the learned potential PET-MAD, 64 runs (168 atoms): 3,961 to 6,236 s each on 4 vCPUs (AMD EPYC, Intel Xeon).", "r²SCAN relaxation, 126 runs (168 atoms): 419 to 7,261 s each on 16 vCPUs (AMD EPYC, Intel Xeon).", "HSE06 single point, 4 runs (168 atoms): 572 to 2,660 s each on 16 vCPUs (AMD EPYC, Intel Xeon).", "r²SCAN relaxation, with no result as it passed its time limit: 21,604 s on 16 vCPUs (AMD EPYC)."]}